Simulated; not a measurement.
{"formula": "Cs3CeY2Te6", "space_group": "C2/m", "property": "effective masses", "method": {"name": "r²SCAN+rVV10 without spin–orbit coupling or phonons, as the bare bands' conductivity masses, averaged over each edge's carriers at 300 K", "program": "The DFT code and BoltzTraP2 26.3.1"}, "notes": ["A carrier's mass is the harmonic mean over directions.", "The distance to the next band is the least at one k-point, among the states within 0.1 eV of the edge.", "A density-of-states mass is that of one band with both spins which would hold as many carriers.", "Spin–orbit coupling on its heavy atoms can change the masses markedly.", "The moments are held in their order, which a real crystal may have lost at 300 K. Another order, even of nearly the same energy, can halve or double a heavy mass.", "Values are capped at 50 mₑ. A heavier mass is only rough, and the interpolation's noise can make it far too light.", "Coordinates of k are in the reciprocal axes of the conventional cell.", "The remaining notes are on the crystal's structure and ground state.", "r²SCAN leaves the 4f electron of trivalent Ce at the Fermi level, which can make an insulator a metal. A partly filled 4f shell has several states in r²SCAN, and a calculation can end in one that is up to 0.1 eV per atom above the lowest.", "r²SCAN+rVV10 can choose the wrong magnetic order, or give one to a crystal that really has none."], "caution": "Some of these results are doubtful; see the notes after them.", "values": {"electron_mass_mₑ": 3.2, "electron_masses_by_direction_mₑ": {"along a": 2.9, "along b": 3.0, "normal to the ab plane": 3.8}, "electron_density_of_states_mass_mₑ": 2.7, "effective_density_of_conduction_states_at_300_K_per_cm3": 1.1e+20, "conduction_bottom_at": "zone-boundary point k = (0, 1, 0)", "distance_to_the_next_conduction_band_of_its_spin_eV": 0.0, "distance_to_the_conduction_bottom_of_the_other_spin_eV": 0.05, "hole_mass_mₑ": "over 50", "hole_masses_by_direction_mₑ": {"at 3° from the normal to the ab plane": "over 50", "across that direction": "over 50"}, "hole_density_of_states_mass_mₑ": 18, "effective_density_of_valence_states_at_300_K_per_cm3": 1.9e+21, "valence_top_at": "zone-boundary point k = (0, 1, 0)", "distance_to_the_next_valence_band_of_its_spin_eV": 0.73, "distance_to_the_valence_top_of_the_other_spin_eV": 0.69}, "structure": {"cell": {"a": 7.907, "b": 13.695, "c": 9.239, "beta": 106.58}, "sites": [["Cs", "2a", 0, 0, 0], ["Cs", "4g", 0, 0.3364, 0], ["Ce", "2d", 0, 0.5, 0.5], ["Y", "4h", 0, 0.167, 0.5], ["Te", "4i", 0.2218, 0, 0.6923], ["Te", "8j", 0.2358, 0.3289, 0.6938]], "relaxed_in": "r²SCAN+rVV10", "starting_structure": "a calculated one from the Alexandria database"}, "ground_state": {"method": "r²SCAN+rVV10", "program": "dft", "energy_above_hull_meV_per_atom": 3, "magnetic_order": "ferromagnetic", "kind_of_order_is_decided_in_this_method": false}, "notes_on_the_results": {"notes": ["Holes, whose edge lies at the zone-boundary point k = (0, 1, 0): 12000 mₑ at 3° from the normal to the ab plane and 3400 across that direction, with a harmonic mean of 4500. Their density-of-states mass, that of one band with both spins which would hold as many carriers as all their valleys do, is 17.8 mₑ. At the edge's own wavevector, the next band of its spin lies 1.22 eV lower. Among the states within 0.1 eV of the edge, that vertical distance falls to about 0.73 eV. The other spin's edge lies about 0.69 eV lower.", "HSE06 puts the valence top at Γ, so the holes' masses may differ from these.", "The gap of these bands, 0.98 eV, is well under HSE06's, 2.02, so their edges may be other states than the real ones, or have other shapes.", "The conduction band may be cerium's 4f, which r²SCAN misplaces.", "The remaining notes are on the crystal's structure and ground state.", "The magnetic order is undecided, since the lowest states are too close to rank with confidence. The spins lie 7.9 Å or more apart and hardly couple, so they would be paramagnetic at all but the lowest temperatures.", "Beside the open 4f shell of trivalent Ce, the gap in r²SCAN+rVV10 usually opens at the 4f levels, and one of this size was typically a third of HSE06's in our tests."], "on_the_method": {"known_error": "We have no test on magnets or on bands as narrow as its electrons' and holes', whose masses depend strongly on the functional, and whose real carriers often hop as small polarons."}}, "run_times": {"this_property": ["r²SCAN+rVV10 single point with band energies, 7 runs (12 atoms, 96 k-points, spin-polarised): from 2.4 min (bands at 122 k-points) to 6.5 min (bands at 320 k-points) on 16 vCPUs (Intel Xeon), summing to 28 min.", "BoltzTraP2, band interpolation and Boltzmann transport (12 atoms, 10 bands, 611 irreducible k-points): 18 s on 4 vCPUs (Intel Xeon).", "Together these used 7.4 vCPU-hours."]}}